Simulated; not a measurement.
{"formula": "ZrCuAgZn", "space_group": "F-43m", "property": "plasma frequency and Fermi velocity", "method": {"name": "r²SCAN", "program": "The DFT code and BoltzTraP2 26.3.1", "known_error": "In our tests on 28 metals, its plasma frequencies missed the measured ones by 13% in the median and were mostly too high, most of all in the magnets Fe and FeSn, at 1.7 and 2.6 times the measured."}, "notes": ["BoltzTraP2 interpolated the bands from 120 irreducible k-points. The sums over the Fermi surface are at 300 K, without spin–orbit coupling. The plasma frequency is Drude's, unscreened. All electrons are taken to have one mean free path λ, which isn't calculated. Correlations that make electrons heavier are left out."], "values": {"plasma_frequency_eV": 4.13, "rms_fermi_velocity_1e5_m_per_s": 5.35, "resistivity_times_mean_free_path_1e-16_ohm_m2": 16.3}, "structure": {"cell": {"a": 6.339}, "sites": [["Zr", "4a", 0, 0, 0], ["Cu", "4c", 0.25, 0.25, 0.25], ["Ag", "4b", 0.5, 0.5, 0.5], ["Zn", "4d", 0.75, 0.75, 0.75]], "relaxed_in": "r²SCAN", "starting_structure": "a calculated one from the Alexandria database"}, "ground_state": {"method": "r²SCAN", "program": "dft", "energy_above_hull_meV_per_atom": 68, "magnetic_order": "none"}, "notes_on_the_results": {"notes": ["On their own k-mesh, these sums have 0.36 states per eV and atom at the Fermi level."]}, "run_times": {"this_property": ["r²SCAN single point with band energies, 3 runs (4 atoms, 9×9×9 k-mesh): from 7 s (bands at 56 k-points) to 18 s (bands at 320 k-points) on 4 vCPUs (AMD EPYC), summing to 35 s.", "BoltzTraP2, band interpolation and Boltzmann transport, 2 runs (4 atoms, 4 bands): 10 s (56 irreducible k-points) and 10 s (120 irreducible k-points) on 4 vCPUs (AMD EPYC).", "Together these used 3.7 vCPU-minutes."]}}